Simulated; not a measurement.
{"formula": "RbAgCeF6", "space_group": "P312", "property": "band gap", "method": {"name": "HSE06, without phonons or spin–orbit coupling, but for the values that name the coupling", "program": "dft", "known_error": "In our three tests on gaps that end in an empty f level, HSE06 without spin–orbit coupling lay 0 to 1.1 eV above the measured optical gap."}, "notes": ["The change that spin–orbit coupling makes to the gap is from HSE06 made self-consistent with it.", "Coordinates of k are in the reciprocal axes of the conventional cell."], "structure": {"cell": {"a": 6.191, "c": 5.795}, "sites": [["Rb", "1a", 0, 0, 0], ["Ag", "1d", "1/3", "2/3", 0.5], ["Ce", "1f", "2/3", "1/3", 0.5], ["F", "6l", 0.3818, 0.0345, 0.7077]], "relaxed_in": "r²SCAN", "starting_structure": "a calculated one from the Alexandria database"}, "values": {"band_gap_eV": 3.03, "gap_type": "direct", "valence_top_at": "M", "conduction_bottom_at": "M", "least_direct_gap_eV": 3.03, "band_gap_with_spin_orbit_eV": 2.86, "valence_top_with_spin_orbit_at": "near k = (0.33, 0.33, 0.17)", "conduction_bottom_with_spin_orbit_at": "near k = (0.33, 0.33, 0.17)", "least_direct_gap_with_spin_orbit_eV": 2.86}, "ground_state": {"method": "r²SCAN", "program": "dft", "energy_above_hull_meV_per_atom": 83, "band_gap_eV": 1.17, "magnetic_order": "none"}, "notes_on_the_results": {"notes": ["The conduction bands are as low at A, to within 0.01 eV.", "The remaining notes are on the crystal's structure and ground state.", "The crystal's relaxation began in space group C2 with 9 atoms in the primitive cell, and ended within 0.03 Å of the higher symmetry of space group P312."]}, "run_times": {"this_property": ["HSE06 single point with band energies, 2 runs (9 atoms): 58 s (36 k-points, bands at 5 k-points) and 2.7 min (90 k-points, bands at 6 k-points) on 16 vCPUs (Intel Xeon).", "r²SCAN+SOC single point with band energies (9 atoms, 32 k-points, with a search for the band edges over many further k-points): 16 s on 16 vCPUs (Intel Xeon).", "HSE06+SOC single point with band energies (9 atoms, 36 k-points, bands at 3 k-points): 3.1 min on 16 vCPUs (AMD EPYC).", "Together these used 1.9 vCPU-hours."]}}